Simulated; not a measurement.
{"reaction": "SnI4 + NH3 → SnI3(NH2) + HI", "what": "Exchange of I in tin tetraiodide with NH3, in the gas", "ligands": {"NH2": "amido"}, "about": "Each species is calculated as one uncharged molecule in vacuum, in its lowest form found, whatever its form in a real solid, liquid or vapour. Molecules are chosen to fill series, and some have never been made.", "series": ["Exchange of I in MI4 with NH3, in the gas", "Exchange of X in SnX4 with NH3, in the gas", "Exchange of I in SnI4 with a co-reactant, in the gas"], "method": {"program": "The DFT code, in Gaussian basis sets, with all electrons and scalar relativity (X2C).", "structures": "Shapes, conformers and spins were searched with the learned potential OrbMol-v2. The lowest few of each spin were then relaxed in PBE0-D3(BJ), which also gave the harmonic vibrations. That used x2c-TZVPPall on C and H, and the energies' basis on other atoms.", "energies": "Single points on those structures, each with a search for lower electronic states, in x2c-TZVPPall (quadruple zeta from K on) with added diffuse functions, and with no counterpoise correction. Open shells are unrestricted, and so is a singlet where that lowers it. Each species has the spin that is lowest in ωB97M-V, which is the main method. ωB97M(2) is a double hybrid.", "CCSD(T)": "On restricted Hartree–Fock orbitals, in x2c-TZVPPall, plus MP2's change on going to x2c-QZVPPall with added diffuse functions. Hf to Hg instead have cc-pwCVTZ-PP and cc-pwCVQZ-PP, with core potentials. The valence is correlated, with any shells just under it, and the rest is frozen. It isn't extrapolated to a complete basis.", "thermal_terms": "An ideal gas at 1 bar, of rigid rotors with PBE0-D3(BJ)'s unscaled harmonic vibrations. The entropy of modes under about 100 cm⁻¹ is damped by Grimme's formula. Only one conformer counts, so entropies and free energies of floppy molecules are rough. All the methods share these terms, and the spin–orbit shift.", "charges_and_bond_orders": "Intrinsic charges and spin populations come from the DFT code's own form of intrinsic atomic orbitals, and bond orders are Wiberg–Mayer indices in similar orbitals.", "spin_orbit_coupling": "Its shift is that of self-consistent two-component PBE0, in a triple-zeta basis with spin–orbit core potentials on heavy atoms. A light degenerate radical has its first-order lowering instead, and a free F, Cl or Br atom has its hydride's shift plus that lowering (an atom's from the DFT code's built-in PBE atom)."}, "check_against_measurements": "This reaction counts as unchecked, as the check had too few cases like it. On 30 measured exchange enthalpies (nearly all the mean, per ligand, of replacing all of a centre's halides, methyls or hydrides with HF or water), ωB97M-V is off by a mean of 5 kJ/mol (11%), and passes the marks that were set beforehand.", "check_of_the_search": "Of 139 random reactions that were searched again, with 2.5 times the effort and other random starts, 0 of 263 species and 2 of 32 saddles came out over 4 kJ/mol lower. The largest fall in a barrier was 41 kJ/mol (13%). The reaction enthalpies moved by a mean of 0.1 kJ/mol (0.04%). That leaves out 1 whose repeat hadn't ended.", "products_less_reactants": {"enthalpy_at_298_K_kJ_per_mol": {"ωB97M-V": 98.8, "PBE0-D3(BJ)": 106.6, "r²SCAN-D4": 99.5, "ωB97M(2)": 101.6, "CCSD(T)": 98.3}, "agreement": "The 5 values agree on its sign. They span 8 kJ/mol, or 8% of ωB97M-V's.", "its_parts_kJ_per_mol": {"ωB97M-V electronic energy": 107.7, "spin–orbit shift": 3.4, "PBE0-D3(BJ) zero-point energy": -11.7, "heating to 298 K": -0.6}, "PBE0-D3(BJ)_entropy_at_298_K_J_per_mol_K": 30, "ωB97M-V_Gibbs_energy_at_1_bar_kJ_per_mol": {"298 K": 90, "500 K": 82, "700 K": 74}, "D3(BJ)_dispersion's_part_of_PBE0's_value_kJ_per_mol": 3.8}, "barrier": {"path": "One step, in the reactant's spin, in which one molecule of the co-reactant binds to the centre, and passes a hydrogen to the leaving ligand's donor atom. No other mechanism was searched, and one may be faster. Any complex of the two reactants isn't calculated here. Where a Lewis acid meets a base such as NH3 or H2O, the barrier from their complex can be higher by 100 kJ/mol or more.", "search": "It's the lowest found in 16 tries with the learned potential OrbMol-v2, refined in ωB97M-V. It was followed downhill to both sides in ωB97M-V too.", "check_against_measurements": "This kind of step is unchecked, as the check had no such case. A check on 9 measured activation energies (of β-hydride elimination from alkyls of B, Al and Ga, and of the decay of SiH4, Si2H6 and GeH4) missed its marks, as only 5 gave a saddle in PBE0. With ωB97M-V added for such saddles, 9 of the same cases give one, and ωB97M-V is off by a mean of 10 kJ/mol (6.3%), and most on Si2H6, whose saddle lies under its products. Its changes between like molecules are 83% off, and too few are clear for a verdict.", "notes": ["PBE0-D3(BJ) gave no saddle here that could be followed down to both sides, so for this barrier the structures and vibrations of the saddle and the reactants are ωB97M-V's.", "In enthalpy the saddle lies below the separate products, so parting those takes more than this barrier."], "from_the_separate_reactants_to_the_saddle_without_tunnelling": {"enthalpy_at_298_K_kJ_per_mol": {"ωB97M-V": 85.1, "PBE0-D3(BJ)": 75.6, "r²SCAN-D4": 70.2, "ωB97M(2)": 85.8, "CCSD(T)": 82.1}, "agreement": "The 5 values agree on its sign. They span 16 kJ/mol, or 18% of ωB97M-V's.", "its_parts_kJ_per_mol": {"ωB97M-V electronic energy": 95.8, "spin–orbit shift": 3.1, "ωB97M-V zero-point energy": -9.5, "heating to 298 K": -4.3}, "ωB97M-V_entropy_at_298_K_J_per_mol_K": -129, "ωB97M-V_Gibbs_energy_at_1_bar_kJ_per_mol": {"298 K": 124, "500 K": 151, "700 K": 178}, "D3(BJ)_dispersion's_part_of_PBE0's_value_kJ_per_mol": -9.8}, "saddle_in_ωB97M-V_with_PBE0's_charges_and_orders": {"imaginary_wavenumber_cm⁻¹": 496, "breaking": [{"bond": "N–H", "length_Å": 1.491, "order": 0.29}, {"bond": "Sn–I", "length_Å": 4.227, "order": 0.0}], "forming": [{"bond": "I–H", "length_Å": 1.767, "order": 0.67}, {"bond": "Sn–N", "length_Å": 2.059, "order": 0.7}], "moving_hydrogen's_intrinsic_charge_e": 0.14, "centre's_intrinsic_charge_e": 0.85, "atoms_Å": "Sn 0.000 0.000 0.000; I -3.794 -0.914 -1.624; I 2.562 0.701 -0.001; I -1.464 1.809 1.232; I -0.296 -2.457 0.899; N -0.678 -0.034 -1.944; H -2.114 -0.433 -1.879; H -0.618 0.873 -2.397; H -0.184 -0.707 -2.521"}}, "rates": {"method": "Transition-state theory for this one path, with no tunnelling or recrossing, for a free precursor molecule in 100 Pa of the co-reactant. It's capped where the step or its reverse would outrun the collisions of hard spheres 5 Å across. Where the two bind by over about 90 kJ/mol, most of the precursor can be held as their complex, and reacts more slowly than this. It's the forward rate alone, in the high-pressure limit, so a small molecule at a reactor's pressure can be far slower, and a surface far faster. The rates aren't checked against measurements, and an error of 10 kJ/mol changes one 8-fold at 300 °C. The methods share their entropies, whose error can be tenfold too, and isn't in the spread.", "200 °C": {"log10_of_the_rate_per_s": {"ωB97M-V": -6.3, "PBE0-D3(BJ)": -5.2, "r²SCAN-D4": -4.6, "ωB97M(2)": -6.3, "CCSD(T)": -5.9}, "spread_across_methods_in_powers_of_ten": 1.7, "in_ωB97M-V": {"set_by": "the saddle", "ΔH_kJ_per_mol": 86, "log10_of_the_prefactor_of_exp(−ΔH/RT)_per_s": 3.2}}, "300 °C": {"log10_of_the_rate_per_s": {"ωB97M-V": -4.6, "PBE0-D3(BJ)": -3.7, "r²SCAN-D4": -3.2, "ωB97M(2)": -4.6, "CCSD(T)": -4.3}, "spread_across_methods_in_powers_of_ten": 1.4, "in_ωB97M-V": {"set_by": "the saddle", "ΔH_kJ_per_mol": 87, "log10_of_the_prefactor_of_exp(−ΔH/RT)_per_s": 3.4}}, "400 °C": {"log10_of_the_rate_per_s": {"ωB97M-V": -3.4, "PBE0-D3(BJ)": -2.6, "r²SCAN-D4": -2.2, "ωB97M(2)": -3.4, "CCSD(T)": -3.1}, "spread_across_methods_in_powers_of_ten": 1.2, "in_ωB97M-V": {"set_by": "the saddle", "ΔH_kJ_per_mol": 89, "log10_of_the_prefactor_of_exp(−ΔH/RT)_per_s": 3.5}}}, "species": [{"species": "SnI4", "name": "tin tetraiodide", "formula": "I4Sn", "spin": "singlet", "starts_relaxed": {"by the learned potential": 16, "by DFT, until clearly higher": 3}, "in_PBE0-D3(BJ)": {"bonds_to_the_centre": [{"ligand": "I", "count": 4, "distances_Å": {"Sn–I": 2.666}, "bond_order": 0.92, "relaxed_force_constant_N_per_m": 157, "ligand's_intrinsic_charge_e": -0.16}], "angles_degrees": {"I–Sn–I": [109]}, "centre's_charge_e": {"intrinsic": 0.63, "Bader": 1.32}, "dipole_moment_D": 0.01, "highest_filled_level_eV": -7.94, "orbital_gap_eV": 4.33, "zero_point_energy_kJ_per_mol": 6.5, "entropy_at_298_K_J_per_mol_K": 424, "strongest_harmonic_infrared_bands_[cm⁻¹,km/mol]": [[222, 94]], "atoms_Å": "Sn 0.000 0.000 0.000; I -1.804 -1.247 -1.515; I 2.369 -0.040 -1.224; I -0.758 2.528 0.386; I 0.193 -1.238 2.354"}}, {"species": "NH3", "name": "ammonia", "formula": "H3N", "smiles": "N", "spin": "singlet"}, {"species": "SnI3(NH2)", "name": "amidotriiodotin", "formula": "H2I3NSn", "spin": "singlet", "starts_relaxed": {"by the learned potential": 24, "by DFT, until clearly higher": 4}, "in_PBE0-D3(BJ)": {"bonds_to_the_centre": [{"ligand": "I", "count": 2, "distances_Å": {"Sn–I": 2.663}, "bond_order": 0.93, "relaxed_force_constant_N_per_m": 159, "ligand's_intrinsic_charge_e": -0.18}, {"ligand": "I", "count": 1, "distances_Å": {"Sn–I": 2.684}, "bond_order": 0.87, "relaxed_force_constant_N_per_m": 148, "ligand's_intrinsic_charge_e": -0.21}, {"ligand": "NH2", "count": 1, "distances_Å": {"Sn–N": 2.012}, "bond_order": 0.85, "relaxed_force_constant_N_per_m": 265, "ligand's_intrinsic_charge_e": -0.31}], "angles_degrees": {"I–Sn–I": [109, 112], "I–Sn–N": [107, 114]}, "centre's_charge_e": {"intrinsic": 0.88, "Bader": 1.56}, "dipole_moment_D": 1.54, "highest_filled_level_eV": -7.77, "orbital_gap_eV": 4.8, "zero_point_energy_kJ_per_mol": 71.4, "entropy_at_298_K_J_per_mol_K": 441, "strongest_harmonic_infrared_bands_[cm⁻¹,km/mol]": [[217, 36], [226, 42], [558, 122], [663, 42], [3528, 29]], "atoms_Å": "Sn 0.000 0.000 0.000; I -2.014 -1.312 -1.147; I 1.875 -1.655 0.913; I -0.966 1.427 2.058; N 0.861 1.104 -1.445; H 1.652 1.633 -1.094; H 0.208 1.760 -1.858"}}, {"species": "HI", "name": "hydrogen iodide", "formula": "HI", "smiles": "I", "spin": "singlet"}], "run_times": ["search over shapes, conformers and spins, with the learned potential OrbMol-v2, 4 runs (2 to 7 atoms): 10 to 24 s each on 4 vCPUs (AMD EPYC).", "PBE0-D3(BJ) relaxations and vibrations, in the DFT code, 2 runs (5 to 7 atoms): 658 to 918 s each on 8 vCPUs (AMD EPYC).", "single points in four functionals, with PBE0's charges and bond orders, in the DFT code, 4 runs (5 to 9 atoms): 129 to 203 s each on 8 vCPUs (AMD EPYC).", "PBE0-D3(BJ) relaxations and vibrations, in the DFT code, 2 runs (2 to 4 atoms): 7 to 9 s each on 4 vCPUs (AMD EPYC).", "single points in four functionals, with PBE0's charges and bond orders, in the DFT code, 3 runs (2 to 4 atoms): 7 to 15 s each on 4 vCPUs (AMD EPYC).", "PBE0 single points without and with spin–orbit coupling, in the DFT code, 6 runs (2 to 7 atoms): 3 to 23 s each on 4 vCPUs (AMD EPYC).", "CCSD(T) in a triple-zeta basis, and MP2 in a quadruple-zeta one, in the DFT code, 3 runs (5 to 7 atoms): 98 to 109 s each on 16 vCPUs (AMD EPYC).", "CCSD(T) in a triple-zeta basis, and MP2 in a quadruple-zeta one, in the DFT code, 3 runs (2 to 4 atoms): 3 to 4 s each on 4 vCPUs (AMD EPYC).", "search for the saddle point, with the learned potential OrbMol-v2 (9 atoms): 134 s on 4 vCPUs (AMD EPYC).", "PBE0-D3(BJ) saddle search and vibrations, in the DFT code (9 atoms): 1,237 s on 8 vCPUs (AMD EPYC).", "ωB97M-V saddle search, relaxations and vibrations, in the DFT code (9 atoms): 1,537 s on 16 vCPUs (AMD EPYC).", "PBE0 single points without and with spin–orbit coupling, in the DFT code (9 atoms): 17 s on 8 vCPUs (AMD EPYC).", "CCSD(T) in a triple-zeta basis, and MP2 in a quadruple-zeta one, in the DFT code (9 atoms): 170 s on 32 vCPUs (AMD EPYC)."]}